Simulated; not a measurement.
{"material": "amorphous Ge₁₁Te₇₁Se₁₈", "nominal_atomic_percent": {"Ge": 11.0, "Se": 18.0, "Te": 71.0}, "how_its_cells_were_made": "A learned potential (a NEP) cooled 6 melts of about 100 atoms (starting temperature 1200 K) at 0.7 K/ps, under 0.3 GPa, and another, PET-MAD, annealed them. VASP, in r²SCAN+rVV10 without spin, then relaxed each glass's atoms and volume at 0 K. The melts were cooled under a load, which was chosen to bring six trial glasses near their measured densities. So fast a quench leaves more disorder than a real glass has, and the composition may really crystallise or unmix.", "cell": "Number 2 of 6. One cell's values scatter about the glass's.", "atoms_in_the_cell": {"Ge": 11, "Se": 18, "Te": 71}, "structure": {"method": "A learned potential's quench, last relaxed in r²SCAN+rVV10 by our DFT code.", "cubic_cell_side_angstrom": 15.133, "positions_angstrom": {"Ge": [[14.19, 6.68, 11.63], [1.69, 12.16, 9.28], [5.42, 11.93, 9.2], [5.24, 11.43, 12.34], [11.43, 0.18, 4.17], [1.5, 12.55, 12.94], [8.24, 9.31, 8.04], [11.23, 12.15, 3.81], [2.55, 6.0, 11.68], [11.3, 9.1, 9.9], [1.28, 8.24, 8.94]], "Se": [[2.17, 13.76, 11.0], [4.41, 5.63, 13.13], [3.24, 11.0, 13.58], [6.56, 7.65, 7.64], [5.22, 9.94, 10.48], [1.05, 7.61, 12.63], [11.5, 13.93, 2.19], [3.55, 12.43, 7.81], [5.79, 13.42, 11.05], [13.24, 1.68, 4.12], [6.96, 10.95, 13.89], [14.54, 6.77, 9.26], [8.98, 8.53, 10.13], [9.04, 11.23, 3.55], [11.52, 13.5, 5.76], [15.11, 12.88, 7.81], [14.03, 4.48, 12.31], [1.35, 10.11, 10.46]], "Te": [[5.52, 9.83, 4.24], [11.71, 5.24, 14.83], [0.9, 9.06, 6.53], [0.13, 14.29, 3.98], [7.53, 11.81, 7.66], [12.54, 0.86, 13.74], [0.34, 9.53, 0.81], [13.84, 3.55, 8.28], [13.01, 10.28, 3.49], [8.09, 6.38, 5.21], [9.3, 6.59, 0.21], [6.31, 7.99, 0.8], [10.18, 3.13, 6.88], [8.01, 4.11, 9.81], [10.09, 5.44, 3.5], [10.12, 9.32, 6.23], [0.52, 5.94, 4.39], [7.66, 1.41, 10.45], [5.28, 5.72, 1.86], [1.3, 3.87, 2.77], [2.61, 0.87, 7.37], [9.29, 1.6, 4.29], [11.86, 0.17, 9.8], [13.37, 7.06, 1.2], [5.64, 7.9, 13.17], [6.15, 1.91, 2.39], [11.26, 4.1, 9.36], [5.36, 2.43, 12.74], [4.29, 3.79, 5.04], [11.94, 4.97, 5.51], [5.91, 11.88, 1.19], [13.19, 0.98, 7.55], [9.21, 1.59, 15.02], [8.03, 14.46, 13.86], [14.4, 2.29, 0.32], [0.59, 4.96, 0.28], [2.32, 7.56, 0.96], [11.2, 8.84, 1.81], [12.06, 8.03, 12.18], [1.4, 1.29, 13.35], [6.9, 3.96, 5.94], [9.03, 0.47, 8.13], [3.41, 6.81, 9.32], [4.62, 9.03, 6.75], [4.05, 2.66, 10.26], [1.46, 3.67, 11.16], [10.3, 3.06, 12.9], [2.68, 3.64, 7.33], [1.24, 11.74, 4.27], [12.02, 7.85, 7.65], [6.36, 0.37, 7.15], [7.12, 3.89, 0.74], [7.13, 14.43, 4.65], [8.5, 5.16, 12.41], [2.44, 0.52, 4.58], [13.42, 12.25, 15.0], [2.24, 11.35, 1.74], [4.96, 12.57, 4.19], [14.26, 0.58, 11.62], [10.47, 13.33, 12.87], [9.12, 12.48, 10.52], [8.38, 13.0, 1.69], [13.88, 10.59, 7.47], [10.99, 10.88, 14.83], [14.41, 11.28, 12.55], [11.64, 11.74, 9.64], [1.14, 14.11, 15.0], [2.67, 7.56, 3.69], [4.94, 0.0, 14.07], [12.22, 3.12, 1.98], [3.79, 0.99, 1.27]]}}, "density": {"method": "The volume that VASP's r²SCAN+rVV10 gave after the learned potential's quench.", "known_error": "It was about 4% under the measured density in 32 chalcogenide glasses and films.", "g_per_cm3": 5.41}, "thermal_conductivity": {"method": "Calculated by the harmonic theory of Allen and Feldman, in r²SCAN+rVV10 without spin, by our plane-wave PAW DFT code. That relaxed the cell's atoms again at its volume, to 0.003 eV/Å, and found its force constants by perturbation theory, at 300 eV and Γ. They were interpolated to 4×4×4 wavevectors. The long-ranged forces of the Born charges are left out in this cell, where the filled and empty levels at that k-point, which may be a defect's, lie within 0.5 eV, and the levels there are smeared by 0.05 eV. A mode's diffusivity sums its couplings to the others by the heat flux, and we gave that sum's delta function a Gaussian's standard deviation of 0.28 meV, which is four spacings of the lower half of the modes. The modes have Bose–Einstein statistics, and the structure is frozen at every temperature. Anharmonicity, the long free paths of sound waves, any electrons' heat and a film's interfaces are left out.", "known_error": "It usually reads low, and it failed its check on changes. For about 35 chalcogenide glasses and films at room temperature, it gave a median of about 0.75 of the measured value, and 0.6 to 1.15 for eight in ten. Most bulk selenides read about 0.7, as did Ge₂Sb₂Te₅, the best-measured film, while one laboratory's films and two Te-rich glasses mostly read high. It followed the changes among bulk Ge–Ga–Se glasses, but among like tellurides it did worse than assuming none. Other temperatures are unchecked, and many such glasses soften or crystallise below 600 K.", "at_300_k_w_per_m_k": 0.124, "along_x_y_and_z_at_300_k_w_per_m_k": [0.133, 0.122, 0.116], "by_temperature_w_per_m_k": {"100 K": 0.117, "150 K": 0.121, "200 K": 0.123, "250 K": 0.123, "300 K": 0.124, "400 K": 0.124, "500 K": 0.124, "600 K": 0.124}}, "run_times": ["r²SCAN+rVV10 relaxation, perturbation theory and Allen–Feldman sums in our DFT code (100 atoms): 3,179 s on 16 vCPUs (AMD EPYC)."]}